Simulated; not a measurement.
{"formula": "Ba2Cu2Ga", "space_group": "R-3m", "property": "magnetic ground state among collinear orders", "method": {"name": "r²SCAN+rVV10", "program": "dft", "known_error": "On metals with no moment on V to Ni or in an f shell in our tests, it told rightly whether a magnet has a net moment or is an antiferromagnet in 4 of 7, gave moments to 7 of 18 that have no magnetic order, and made weak magnets' moments several times too large. Its competing phases and elements may have used any of our builds. Put on one zero, their energies agreed within 0.13 meV per atom in nine of ten, but about one magnetic run in fifty ended in another state."}, "notes": ["This is the lowest state found from two collinear starts."], "caution": "Some of these results are doubtful; see the notes after them.", "structure": {"cell": {"a": 4.278, "c": 28.274}, "sites": [["Ba", "6c", 0, 0, 0.4285], ["Cu", "6c", 0, 0, 0.3199], ["Ga", "3a", 0, 0, 0]], "relaxed_in": "r²SCAN+rVV10", "starting_structure": "a calculated one from the Alexandria database"}, "values": {"magnetic_order": "ferromagnetic", "kind_of_order_is_decided_in_this_method": false, "net_moment_μB_per_formula_unit": 0.4, "magnetisation_T": 0.031, "spin_polarisation_at_fermi_level_percent": -6}, "ground_state": {"method": "r²SCAN+rVV10", "program": "dft", "energy_above_hull_meV_per_atom": 29}, "notes_on_the_results": {"notes": ["The polarisation is averaged over about 0.1 eV, and is negative since it favours the minority spin.", "An estimate puts this formula's other structure higher. It rests on a stored DFT result in the DFT code's r²SCAN, shifted by a fit to the scale of the DFT code's r²SCAN+rVV10. Only the shift depends on a structure that a learned potential relaxed.", "The magnetic order is undecided, since no order with opposed spins was tried. The values are for parallel spins. The moment lies between the atoms. DFT often gives a metal weak moments that the real one lacks, so this one's may not be real."]}}